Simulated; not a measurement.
{"formula": "KO3", "space_group": "I4/mcm", "property": "magnetic ordering temperature, exchange couplings and magnons", "method": {"name": "r²SCAN linear response, with a classical Monte Carlo", "program": "The DFT code and UppASD 6.0.2", "known_error": "Our tests had too few crystals with such spins to give its error."}, "notes": ["These values belong to the calculated collinear order, which may well not be the real one, and another order would have others.", "The spins are turned slightly, with all the electrons free to relax, and the energy is mapped on E = −Σ J e·e over pairs of unit vectors, so a positive J favours parallel spins.", "The response is on a k-mesh of 64 points, with 172 empty bands and a smearing of 0.05 eV.", "The Curie–Weiss temperature is much rougher than an ordering temperature, and can have the wrong sign where couplings compete.", "An element's sites are numbered as they come in the structure.", "The remaining notes are on the crystal's structure and ground state.", "Where the moments lie on non-metals, the gap in r²SCAN can be far narrower than a hybrid functional's.", "r²SCAN can choose the wrong magnetic order, or give one to a crystal that really has none."], "caution": "Some of these results are doubtful; see the notes after them.", "values": {"neel_temperature_K": null}, "structure": {"cell": {"a": 8.614, "c": 7.066}, "sites": [["K", "4a", 0, 0, 0.25], ["K", "4b", 0, 0.5, 0.25], ["O", "8h", 0.22, 0.72, 0], ["O", "16k", 0.0665, 0.7507, 0]], "relaxed_in": "r²SCAN", "starting_structure": "a measured one from the Crystallography Open Database"}, "ground_state": {"method": "r²SCAN", "program": "dft", "energy_above_hull_meV_per_atom": 45, "magnetic_order": "antiferromagnetic"}, "notes_on_the_results": {"notes": ["None of the figures below is given as a value, since its spins lie on molecules or small clusters, whose atoms turn together, and the model takes each atom for a spin of its own.", "In this calculation it is an insulator. Its spins are O1 0.50 and O2 0.24 μB, with what they induce around them.", "The chief couplings in meV, each with the first atom's number of such neighbours and how their spins lie: O1–O2 +89.8 (2 at 1.35 Å, parallel), 0.00 (2 at 3.00 Å, opposed); O2–O2 +28.3 (1 at 2.24 Å, parallel), −0.07 (2 at 3.14 Å, opposed), +0.17 (2 at 3.71 Å, opposed); O1–O1 −0.02 (2 at 3.61 Å, parallel), −0.38 (4 at 5.18 Å, opposed).", "All of one atom's couplings add up to: O1 +182, O2 +119 meV. In such a sum each counts as positive where it favours this order. The model fades them out between 7 and 14 Å, and each sum is of the faded ones, though the chief couplings are given whole. In the model, parallel spins lie 1.6 meV per spin above this order, with the structure held.", "In the model this order is stable against every small turn, so no spiral, canting or other order lies lower.", "In a classical Monte Carlo (UppASD) it is disordered even at a twenty-fifth of the 556 K of mean field, so no ordering temperature or magnons are given. Its couplings of over a twentieth of the strongest join the spins only into small groups. The Curie–Weiss temperature is +484 K.", "With the same couplings, quantum spins that all had one S would have mean-field and Curie–Weiss temperatures (S + 1)/S times as large as these classical ones. But the model's moments differ in size, and if the real spins do too, no such factor holds."]}, "run_times": {"this_property": ["r²SCAN single point (16 atoms, 4×4×4 k-mesh, spin-polarised, light settings): 17 s on 4 vCPUs (AMD EPYC).", "r²SCAN single point with exchange couplings (16 atoms, 4×4×4 k-mesh, spin-polarised): 3.0 min on 16 vCPUs (AMD EPYC).", "UppASD, classical Heisenberg Monte Carlo temperature scan with the model's ground state and spin waves (12 spins and 3,040 couplings per cell, supercells of some thousands of spins): 5 s on 16 vCPUs (Intel Xeon).", "Together these used 50 vCPU-minutes."]}}